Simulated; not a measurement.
{"series": "The step along [-111] on W(211)", "what_changes": "the terraces' width", "about": "These values are gathered from the members' own records, and the series may have further members that aren't given here. A pair of members is compared in the methods that have both. The methods disagree on it if two put it in opposite orders, each by more than any stated margin, and it's otherwise too close to tell if one is within that margin. Signs are counted likewise. A percentage is null where the mean size is within the margin. Agreement between methods doesn't show that they're right.", "quantities": [{"quantity": "the step's energy, in meV/Å", "methods_and_checks": ["Single points in VASP on PBEsol's structures, each stretched to the method's own bulk lattice, at 0 K and with no reconstruction. The slabs are about 18 Å thick, with 0.3 eV of smearing. The method missed our check against 13 measured step energies: r²SCAN+rVV10 was within 20% on Cu, Ag, Pt and Pb, but far off on TiN(111) and Nb(110). Its dipoles were 28% and 76% under two measured ones."], "members": [{"member": "6.7 Å, on (312)", "r²SCAN+rVV10": 67.0, "PBEsol": 59.6, "RPBE": 54.8, "LDA": 61.3}, {"member": "11.2 Å, on (523)", "note": "A numerical check moves PBEsol's 177 meV by 34 meV, so the values may be off by about as much. The thinner slab moves PBEsol's dipole of -0.034 debye by 0.012, so the dipoles are only rough.", "r²SCAN+rVV10": 73.6, "PBEsol": 64.7, "RPBE": 61.0, "LDA": 66.7}, {"member": "15.6 Å, on (734)", "note": "A numerical check moves PBEsol's 187 meV by 46 meV, so the values may be off by about as much. The thinner slab moves PBEsol's dipole of -0.027 debye by 0.023, so the dipoles are only rough.", "r²SCAN+rVV10": 77.9, "PBEsol": 68.4, "RPBE": 63.1, "LDA": 70.4}], "agreement": {"margin": 3.0, "all methods": {"on_each_member's_sign": {"agree": 3, "disagree": 0}, "on_each_pair's_order": {"agree": 2, "disagree": 0, "too_close_to_tell": 1}}, "PBEsol against r²SCAN+rVV10": {"on_each_member's_sign": {"agree": 3, "disagree": 0}, "on_each_pair's_order": {"agree": 3, "disagree": 0}, "mean_difference": -8.6, "mean_absolute_difference_as_percent_of_the_mean_size": 11.8, "mean_absolute_difference_in_changes_between_members_as_percent_of_their_mean_size": 19.3}, "RPBE against r²SCAN+rVV10": {"on_each_member's_sign": {"agree": 3, "disagree": 0}, "on_each_pair's_order": {"agree": 2, "disagree": 0, "too_close_to_tell": 1}, "mean_difference": -13.2, "mean_absolute_difference_as_percent_of_the_mean_size": 18.1, "mean_absolute_difference_in_changes_between_members_as_percent_of_their_mean_size": 23.9}, "LDA against r²SCAN+rVV10": {"on_each_member's_sign": {"agree": 3, "disagree": 0}, "on_each_pair's_order": {"agree": 3, "disagree": 0}, "mean_difference": -6.7, "mean_absolute_difference_as_percent_of_the_mean_size": 9.2, "mean_absolute_difference_in_changes_between_members_as_percent_of_their_mean_size": 16.5}}}, {"quantity": "the step's dipole, in debye for each period", "methods_and_checks": ["Single points in VASP on PBEsol's structures, each stretched to the method's own bulk lattice, at 0 K and with no reconstruction. The slabs are about 18 Å thick, with 0.3 eV of smearing. The method missed our check against 13 measured step energies: r²SCAN+rVV10 was within 20% on Cu, Ag, Pt and Pb, but far off on TiN(111) and Nb(110). Its dipoles were 28% and 76% under two measured ones."], "members": [{"member": "6.7 Å, on (312)", "r²SCAN+rVV10": -0.045, "PBEsol": -0.048, "RPBE": -0.049, "LDA": -0.047}, {"member": "11.2 Å, on (523)", "note": "A numerical check moves PBEsol's 177 meV by 34 meV, so the values may be off by about as much. The thinner slab moves PBEsol's dipole of -0.034 debye by 0.012, so the dipoles are only rough.", "r²SCAN+rVV10": -0.031, "PBEsol": -0.034, "RPBE": -0.036, "LDA": -0.034}, {"member": "15.6 Å, on (734)", "note": "A numerical check moves PBEsol's 187 meV by 46 meV, so the values may be off by about as much. The thinner slab moves PBEsol's dipole of -0.027 debye by 0.023, so the dipoles are only rough.", "r²SCAN+rVV10": -0.023, "PBEsol": -0.027, "RPBE": -0.03, "LDA": -0.027}], "agreement": {"margin": 0.02, "all methods": {"on_each_member's_sign": {"agree": 3, "disagree": 0}, "on_each_pair's_order": {"agree": 0, "disagree": 0, "too_close_to_tell": 3}}, "PBEsol against r²SCAN+rVV10": {"on_each_member's_sign": {"agree": 3, "disagree": 0}, "on_each_pair's_order": {"agree": 1, "disagree": 0, "too_close_to_tell": 2}, "mean_difference": -0.00333, "mean_absolute_difference_as_percent_of_the_mean_size": 10.1, "mean_absolute_difference_in_changes_between_members_as_percent_of_their_mean_size": null}, "RPBE against r²SCAN+rVV10": {"on_each_member's_sign": {"agree": 3, "disagree": 0}, "on_each_pair's_order": {"agree": 0, "disagree": 0, "too_close_to_tell": 3}, "mean_difference": -0.00533, "mean_absolute_difference_as_percent_of_the_mean_size": 16.2, "mean_absolute_difference_in_changes_between_members_as_percent_of_their_mean_size": null}, "LDA against r²SCAN+rVV10": {"on_each_member's_sign": {"agree": 3, "disagree": 0}, "on_each_pair's_order": {"agree": 0, "disagree": 0, "too_close_to_tell": 3}, "mean_difference": -0.003, "mean_absolute_difference_as_percent_of_the_mean_size": 9.1, "mean_absolute_difference_in_changes_between_members_as_percent_of_their_mean_size": null}}}]}